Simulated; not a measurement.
{"formula": "MgBeTe2", "space_group": "I-42d", "property": "piezoelectric response", "method": {"name": "r²SCAN+rVV10, from the Berry phases and stresses of strained cells, the Born charges and the vibrations at Γ, at 0 K, with the response to a field in r²SCAN", "program": "dft", "known_error": "In our tests of r²SCAN on three crystals like wurtzite, d₃₃ was 2 to 20% from the measured one, and a soft crystal's coefficients, or those whose electrons' and atoms' parts largely cancel, can be much further off."}, "notes": ["The coefficients are the independent ones of one domain, in Voigt's notation, with x along a and y in the plane of a and b. e is for a held strain, and d for a free crystal.", "The values leave out spin–orbit coupling.", "The remaining notes are on the crystal's structure and ground state.", "The gap in r²SCAN+rVV10 is typically 20 to 30% too narrow, by our tests.", "With spin–orbit coupling a gap in r²SCAN+rVV10 is usually too narrow, so it needn't be nearer the real one than the gap without."], "caution": "Some of these results are doubtful; see the notes after them.", "structure": {"cell": {"a": 6.129, "c": 11.684}, "sites": [["Mg", "4a", 0, 0, 0], ["Be", "4b", 0, 0, 0.5], ["Te", "8d", 0.294, 0.25, 0.125]], "relaxed_in": "r²SCAN+rVV10", "starting_structure": "a calculated one, made by putting other elements into a structure from the Materials Project or the Crystallography Open Database and relaxing it with the learned potential PET-OMat"}, "values": {"largest_longitudinal_e_C_per_m2": 0.04, "largest_longitudinal_d_pC_per_N": 0.7, "largest_shear_d_pC_per_N": 2.8, "size_of_hydrostatic_d_pC_per_N": 0.0, "largest_longitudinal_g_mV_m_per_N": 10.4, "largest_thickness_coupling_k2_percent": 0.0, "largest_shear_thickness_coupling_k2_percent": 0.1, "largest_clamped_film_e31f_C_per_m2": 0.08, "largest_harvesting_figure_GPa": 0.1, "e_C_per_m2": {"e14": 0.02, "e36": 0.08}, "d_pC_per_N": {"d14": 0.5, "d36": 2.8}, "elastic_constants_GPa": {"C11": 73.8, "C12": 37.8, "C13": 38.7, "C33": 60.7, "C44": 31.1, "C66": 27.9}}, "ground_state": {"method": "r²SCAN+rVV10", "program": "dft", "energy_above_hull_meV_per_atom": 38, "magnetic_order": "none"}, "notes_on_the_results": {"notes": ["The longitudinal e is largest in size along (x, y, z) = (0.58, 0.58, 0.58), at +0.04 C/m². Of that, −0.55 comes from the electrons with the atoms held, and +0.59 from the atoms' shifts.", "A plate's most nearly longitudinal thickness vibration has a coupling k² of under 0.1%, however the plate is cut. A shear thickness vibration's k² is up to 0.1%, with the normal along (x, y, z) = (0.72, 0.00, 0.70). Its motion is along (x, y, z) = (0.00, 1.00, 0.00), with an e of 0.05 C/m² in size and a stiffness at zero field of 29.4 GPa. The static permittivity along that normal is 8.1.", "In a film that its substrate holds in the plane, the transverse coefficient e₃₁,f, which is the charge on its faces for a stretch in the plane, is up to 0.08 C/m² in size, with the film's normal along c. With that normal, e₃₁,f is −0.08 C/m² for a stretch along (x, y, z) = (0.71, −0.71, 0.00), against +0.08 for one across that. Of the −0.08, +0.48 comes from the electrons with the atoms held, and −0.56 from the atoms' shifts. The harvesting figure e₃₁,f²/ε is up to 0.1 GPa, with the normal along c, where the film's relative permittivity is 8.0.", "In size, the largest longitudinal d is 0.7 pC/N, along (x, y, z) = (0.58, 0.58, 0.58). The largest voltage coefficient g of a plate with electrodes on its faces, which is d over the free crystal's permittivity, both along its normal, is 10.4 mV m/N, along (x, y, z) = (0.58, 0.58, 0.58). The largest shear coefficient of any cut is 2.8 pC/N in size, with the field along c, and the shear in the plane normal to the field. The crystal isn't polar, so an equal pressure on all sides gives no polarisation.", "No total e here reaches 0.1 C/m², and two programs' values can differ by 0.02 C/m², so e and the figures that follow from it are rough."]}, "run_times": {"this_property": ["r²SCAN+rVV10 finite-difference Γ-point phonons with their ground state (8 atoms, 75 k-points): 2.0 min on 4 vCPUs (Intel Xeon 6975P-C).", "r²SCAN DFPT permittivity and Born charges with their ground state (8 atoms, 75 k-points, further k-points of its own for the field's response): 8 s on 16 vCPUs (AMD EPYC).", "r²SCAN+rVV10 single point with Berry-phase polarisation, 5 runs (8 atoms, 4×4×4 k-mesh): 30 to 56 s each on 4 vCPUs, summing to 3.2 min.", "Together these used 23 vCPU-minutes."]}}